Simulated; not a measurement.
{"formula": "Sr2CaMoO6", "space_group": "Pmmn", "property": "relaxed structure and formation energy", "method": {"name": "r²SCAN", "program": "dft", "known_error": "On oxides and halides in our tests, it missed measured formation enthalpies by 0.07 eV per atom and volumes by 1% on average. Its competing phases and elements may have used any of our builds. Put on one zero, their energies agreed within 0.13 meV per atom in nine of ten, but about one magnetic run in fifty ended in another state."}, "notes": ["The hull is built from a list of measured and predicted phases of these elements, in the same method. Most of those were relaxed by a learned potential and then loosely by DFT, which in a few left the potential's cell as it was.", "In our tests the cohesive energies of 22 transition metals missed by 0.4 eV per atom on average, and a compound carries its elements' errors in proportion.", "A label such as O1 counts that element's sites, in the structure's order.", "The formation energy is relative to fcc Sr (ferromagnetic in r²SCAN, unlike the real metal; the moments lower that metal by about 8 meV per Sr atom), fcc Ca, bcc Mo and O₂ molecules.", "A real form can lie above another if it is made at high pressure or temperature. DFT can also misrank two forms, as r²SCAN puts rutile above anatase, and hcp Co above bcc.", "The gap in r²SCAN is typically 20 to 30% too narrow, by our tests."], "caution": "Some of these results are doubtful; see the notes after them.", "structure": {"origin_choice": 2, "cell": {"a": 5.759, "b": 8.22, "c": 6.008}, "sites": [["Sr", "4e", 0.25, 0.0132, 0.2032], ["Ca", "2a", 0.25, 0.25, 0.7278], ["Mo", "2b", 0.25, 0.75, 0.7586], ["O", "4e", 0.25, 0.5188, 0.7787], ["O", "4f", 0.5058, 0.25, 0.4444], ["O", "4f", 0.5202, 0.25, 0.9977]], "relaxed_in": "r²SCAN", "before_relaxation": {"source": "a calculated one from the Materials Project", "space_group": "Pmm2", "cell": {"a": 5.892, "b": 8.353, "c": 5.953}, "sites": [["Sr", "2g", 0, 0.2456, 0], ["Sr", "2h", 0.5, 0.2514, 0.4705], ["Ca", "1a", 0, 0, 0.4782], ["Ca", "1d", 0.5, 0.5, 0.954], ["Mo", "1b", 0, 0.5, 0.4514], ["Mo", "1c", 0.5, 0, 0.9711], ["O", "2e", 0.2646, 0, 0.7444], ["O", "2e", 0.2697, 0, 0.2063], ["O", "2f", 0.2219, 0.5, 0.204], ["O", "2f", 0.2455, 0.5, 0.662], ["O", "2g", 0, 0.2677, 0.4395], ["O", "2h", 0.5, 0.2318, 0.9627]]}}, "values": {"formation_energy_eV_per_atom": -2.87, "energy_above_hull_meV_per_atom": 63, "cohesive_energy_eV_per_atom": 5.7, "band_gap_eV": 2.42, "gap_is_direct": false, "least_direct_gap_eV": 2.53, "density_g_per_cm3": 4.76, "volume_Å3_per_atom": 14.22, "magnetic_order": "none", "dimensions_of_bonding": 3, "is_polar": false, "nearest_neighbours_Å": {"Mo–O": 1.86, "Ca–O": 2.23, "Sr–O": 2.56}, "neighbours": {"Sr": "12 O (9 at 2.56 to 2.88 and 3 at 3.34 to 3.47 Å), 3 Mo (1 at 3.44 and 2 at 3.48 Å) and 1 Ca at 3.46 Å [SrO₁₂ cuboctahedron]", "Ca": "6 O (2 at 2.23 and 4 at 2.25 Å) [CaO₆ octahedron, angles 82 to 96°]", "Mo": "6 O (2 at 1.86, 2 at 1.90 and 2 at 1.97 Å) [MoO₆ octahedron, angles 84 to 98°]", "O1": "1 Mo at 1.90 Å, 1 Ca at 2.23 Å and 4 Sr (1 at 2.56, 2 at 2.88 and 1 at 3.47 Å)", "O2": "1 Mo at 1.86 Å, 1 Ca at 2.25 Å and 4 Sr (2 at 2.84 and 2 at 3.34 Å)", "O3": "1 Mo at 1.97 Å, 1 Ca at 2.25 Å and 4 Sr (2 at 2.78 and 2 at 2.81 Å)"}, "shortest_distances_of_other_pairs_Å": {"Sr–Sr": 3.78}, "lowest_mixture_of_other_formulas": [{"formula": "Sr3MoO6", "space_group": "P1", "share_of_atoms": 0.5, "formation_energy_eV_per_atom": -2.873, "structure_is_by_analogy": true}, {"formula": "SrMoO4", "space_group": "I4_1/a", "share_of_atoms": 0.3, "formation_energy_eV_per_atom": -2.772, "structure_is_from": "the Materials Project"}, {"formula": "CaO", "space_group": "Fm-3m", "share_of_atoms": 0.2, "formation_energy_eV_per_atom": -3.219, "structure_is_from": "the Materials Project"}], "energy_above_that_mixture_meV_per_atom": 41}, "measured": ["Measured on Sr2CaMoO6 (P21/c): band gap 2.7 eV (powder, diffuse reflectance).", "Measured on Sr2CaMoO6 (P21/c): optical gap 2.7 eV (at room temperature, from the onset of optical absorption).", "Measured on Sr2CaMoO6 (P21/c): volume 13.79 Å³/atom (diffraction)."], "notes_on_the_results": {"notes": ["DFT reaches this structure both by itself and after a learned potential has taken the relaxation's first steps. No distortion of lower symmetry was looked for, except any that an order of spins or orbitals brings, so the crystal may be unstable against one.", "The crystal's relaxation began in space group Pmm2 with 20 atoms in the primitive cell, and ended within 0.03 Å of the higher symmetry of space group Pmmn.", "Through its 12 O, Sr shares faces with 6 Sr, 4 Ca and 4 Mo, and corners with 12 Sr. Through its 6 O, Ca shares faces with 8 Sr, and corners with 6 Mo. Through its 6 O, Mo shares faces with 8 Sr, and corners with 6 Ca.", "The crystal lies 63 meV per atom above another structure of this formula, a measured one (COD 1536764) in space group P2_1/c. That structure has a formation energy of −2.933 eV per atom and 13.8 Å³ per atom, and is listed with 20 atoms in its primitive cell. On its own mesh of k-points, that structure's gap is 2.8 eV in r²SCAN.", "The relaxed crystal is itself among the listed phases, one from the Materials Project, and the Materials Project or the COD lists a sample in that entry's space group, which needn't be the relaxed crystal's.", "No moments survive from a start with parallel spins.", "The band gap is indirect, from Γ to a point near k = (0.46, 0, 0.49). The least direct gap lies at Γ. Here k is in the reciprocal axes of the conventional cell."]}, "run_times": {"relaxation_and_ground_state": ["r²SCAN single point, 3 runs (20 atoms): from 16 s (144 k-points) to 26 s (36 k-points, spin-polarised) on 4 vCPUs (AMD EPYC), summing to 67 s.", "r²SCAN relaxation (20 atoms, 36 k-points, 8 steps): 13 s on 16 vCPUs (AMD EPYC).", "r²SCAN relaxation (20 atoms, 24 k-points, 6 steps): 26 s on 4 vCPUs (Intel Xeon).", "r²SCAN single point with band energies (20 atoms, 36 k-points, bands at 73 k-points): 9 s on 16 vCPUs (AMD EPYC).", "r²SCAN single point with band energies, 4 runs (20 atoms, 36 k-points): from 11 s (bands at 10 k-points) to 13 s (bands at 17 k-points) on 4 vCPUs, summing to 47 s.", "Together these used 15 vCPU-minutes."]}}